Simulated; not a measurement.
{"formula": "Ca2NiRhO6", "space_group": "C2/m", "property": "band gap", "method": {"name": "HSE06, without phonons or spin–orbit coupling", "program": "dft", "known_error": "In our tests on 44 magnetic insulators of 3d metals, HSE06 missed the measured gap, mostly an edge of absorption, by 0.7 eV on average, and was usually too wide."}, "notes": ["Whether the gap is direct is judged in the zone of the magnetic cell, which is twice as large as the crystal's primitive cell and folds its bands.", "An atomic sphere holds only a third to three quarters of a 4d or 5d ion's spin.", "The remaining notes are on the crystal's structure and ground state.", "r²SCAN+U can choose the wrong magnetic order, or give one to a crystal that really has none."], "caution": "Some of these results are doubtful; see the notes after them.", "structure": {"cell": {"a": 9.334, "b": 5.391, "c": 5.475, "beta": 125.25}, "sites": [["Ca", "4i", 0.25, 0, 0.7354], ["Ni", "2a", 0, 0, 0], ["Rh", "2d", 0, 0.5, 0.5], ["O", "4i", 0.2575, 0, 0.1607], ["O", "8j", 0.0537, 0.2527, 0.3109]], "relaxed_in": "r²SCAN+U (U = 2.4 eV on Ni)", "starting_structure": "a calculated one from the Alexandria database"}, "values": {"band_gap_eV": 1.01, "gap_type": "direct", "least_direct_gap_eV": 1.01, "sizes_of_the_largest_moments_within_atomic_spheres_μB": {"Ni": 1.64, "Rh": 1.3, "O": 0.22}}, "ground_state": {"method": "r²SCAN+U", "program": "dft", "energy_above_hull_meV_per_atom": 47, "band_gap_eV": 0.35, "magnetic_order": "antiferromagnetic"}, "notes_on_the_results": {"notes": ["HSE06 can hold up moments and open a false gap in a compound of a 4d or 5d metal that is really a metal, as many ruthenates and molybdates are.", "The remaining notes are on the crystal's structure and ground state.", "Another structure of this formula, one from Alexandria in space group P2_1/c, lies 24 meV per atom below the crystal.", "In its magnetic order, a distortion shifts atoms by up to 0.03 Å, which is averaged out in the structure that is given.", "The ground state leaves out spin–orbit coupling, which is strong on Rh, and can change or remove the moments, and with them the order and any gap."]}, "run_times": {"this_property": ["HSE06 single point with band energies (20 atoms, 32 k-points, bands at 2 k-points, spin-polarised): 83 s on 16 vCPUs (AMD EPYC)."]}}